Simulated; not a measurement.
{"defect": "a vacancy of O", "passivant": "H", "place": "1.4 Å into the amorphous SiO₂ from interface 2, the N face, (000-1), of Al₀.₂₅Ga₀.₇₅N under SiO₂", "stack": "SiO₂ on the polar faces of Al₀.₂₅Ga₀.₇₅N", "series": ["the passivants of one O vacancy (at O246, a vacancy of O) in a stack of SiO₂ on the polar faces of Al₀.₂₅Ga₀.₇₅N, by the passivant"], "model": "The clean cell has 266 atoms and is 11.5 × 11.5 Å in the plane. It repeats 12 Å of Al₀.₂₅Ga₀.₇₅N and 13 Å of amorphous SiO₂, with no vacuum. In the plane the Al₀.₂₅Ga₀.₇₅N has r²SCAN's lattice constant of GaN (a = 3.184 Å). About a quarter of each plane's cations are Al, at random, but its band edges are an ordered alloy's. The film is one small, fully bonded network of about 2.3 g/cm³, which stands in for the glass. Interface 1 has nine Ga–O and three Al–O bonds to the film. Interface 2 has seven N–Si and four N–Ga bonds to the film, with four Ga atoms in the film beside it. Both faces' bonding was chosen by counting electrons, to fill every bond and to offset the crystal's polarisation. The cell has one threefold Al atom and three threefold O atoms. The cell began with the bonds of a model of SiO₂ on the polar faces of GaN. That is one of 48 networks that were annealed by switching bonds under a model of springs, with six H atoms on chosen sorts of site. The learned potential PET-MAD relaxed the lowest, and r²SCAN chose among eight for a low energy, a clean gap, a small field in the channel and a usual density. The cell was aged until 47 anneals and pushes with PET-MAD proposed nothing that r²SCAN put 0.01 eV lower. r²SCAN then relaxed its atoms and its period. A real interface has many local structures, and this is only one.", "method": "Plane-wave PAW DFT in our DFT code, with waves that fade out about a cutoff of 510 eV and end at 561, the one k-point (¼, ¼, ¼) and 0.01 eV of Gaussian smearing. The meta-GGA r²SCAN and the screened hybrid HSE06 each relaxed all the atoms, at a fixed lattice. The learned potential PET-MAD, which knows no charge, relaxed 48 starts of the bare defect and 88 with the passivant, and proposed their forms. Rough neutral single points, and then the relaxed states' orbitals, suggested which charges could be stable with the Fermi level between about -0.9 and 5.3 eV on HSE06's scale below. No charge past ±4 was tried, nor past ±2 in a cell that differs from the clean one only by an O atom or an added H. r²SCAN relaxed the likeliest forms, and any that were built by rule, with the charge +2, +1 or 0 when bare and +3, +2, +1, 0 or −1 with the passivant. In each charge that the bare defect or the passivated one held, it also relaxed any new form among the lowest two that another learned potential found from those forms and 32 or more distortions. For the bare and the passivated defect that search had two rounds, whose starts and forms are counted together, repeats included. The second had more and other distortions, and handed up to twice as many forms to r²SCAN. HSE06 relaxed the lowest of them, and further starts. Each charge's lowest state was then solved again with a free spin and a search for lower electronic states. A charge counts only if it stays at the defect, and its periodic images are removed by this study's own solution of Komsa and Pasquarello's model for layered dielectrics. The single points are only of the charges that HSE06 holds. So small a cell can't show a shallow level. A layer's band edges are calculated apart, in the same functional on a k-mesh, and lined up by the potential at its inner atoms. They are the bulk material's, and lack a thin layer's confinement, though a monolayer's are those of the lone sheet. A crystal's have r²SCAN's shift from spin–orbit coupling, which nothing else has, and a glass's lie in the tails of its bands. No energy has vibrations or temperature.", "known_errors": "Against 10 measured activation energies of H₂'s reaction with dangling bonds and of the H's loss, with zero-point terms, HSE06 was 0.35 eV off on average (16% of their size). That missed our marks, but beat predicting no change between like cases. The others' mean misses were: HISS 0.36 eV (17%), r²SCAN 0.39 eV (18%). At the Si and Ge of a channel, its barriers counted from H₂ in the gas were on average 0.33 eV too low (21%), and its energies to free an H atom 0.48 eV too high (18%). Some of the measured barriers count from H₂ dissolved in the oxide, which could move that first error by 0.1 eV (6%) either way. Those are all in Si, SiGe, SiC or SiO₂, and no other material's, passivant's or step's energy was checked. r²SCAN's anharmonic X–H stretches were on average 2.6% from 12 measured ones, some of them on free surfaces. That failed our check, as it did no better between like cases than predicting no change. Against 10 measured levels of dangling bonds at Si and SiC under SiO₂, HSE06 was 0.58 eV off on average (28% of the gap). That failed our check, as it did no better between like cases than predicting no change. On Si its +1/0 levels were on average 0.31 eV too low (28%), and its 0/−1 levels 0.13 eV too high (12%). On SiC those of a C adatom over a second-layer C, which may not be the measured centre, were 2.01 eV too high (62%). On the hollow site, which was tried afterwards, its +1/0 level was 0.43 eV too low (13%), and its 0/−1 level 0.92 eV too high (28%). Against 46 measured levels of main-group defects in bulk crystals, placed in the middle of such stacks' channels, HSE06 gave a value for 43, and was 0.13 eV off on average (7% of the gap). That missed our marks, but beat predicting no change between like cases. Against 24 measured levels of transition metals placed likewise, HSE06 was 0.18 eV off on average (13% of the gap). That passed our check. Against 9 measured levels in insulators, which are less surely assigned, HSE06 gave a value for 7, and was 0.54 eV off on average (8% of the insulator's calculated gap), mostly too low. That missed our marks, but beat predicting no change between like cases. Against 36 measured valence offsets at insulators, HSE06 was 0.73 eV off on average (36% of their size), mostly too low. That missed our marks, but beat predicting no change between like cases. HSE06's isotropic hyperfine couplings were a median of 22% from 9 measured ones. That missed our marks, but beat predicting no change between like cases. This stack's HSE06 barrier for holes from Al₀.₂₅Ga₀.₇₅N into amorphous SiO₂, at its (0001) face, is 2.27 eV (70%) under one laboratory's measurement. A 4×4 k-mesh moved r²SCAN's formation energies of seven defects by up to 0.03 eV (about 1%) in a stack on Si that is 12 Å wide, and a Si vacancy's by 0.18 eV (about 5%) in one of 11 Å. The search for forms had one round unless the method says two, and it can miss a lower one, above all in a glass. After one round, a harder search put some charge over 0.1 eV lower in r²SCAN in 18 of 70 random defects, by 0.55 eV on average (19% of those formation energies) and up to 1.3. After two, a third round did so in 8 of 50 others, by 0.47 eV on average (23% of those formation energies) and up to 1.0. A state with fewer than two unpaired electrons had our DFT code's light search for lower electronic states, and its standard one lowered none of 180 such states. In 139 defects, VASP's r²SCAN levels on the same structures differed by 0.02 eV on average (0.8% of the first layer's HSE06 gap). In 73 cases drawn at random, a wider search from another seed found a passivated form over 0.1 eV lower in r²SCAN for 21, by up to 3.44 eV (74% of its binding energy). In 69 cases, VASP's r²SCAN binding energy on the same structures differed by 0.03 eV on average (0.5%).", "notes": ["In HSE06's charge +3 the passivant has left the vacancy's neighbours, and bonds only to N6. That charge's energies and levels are those of the open vacancy with the passivant beside it.", "In HSE06's charge +2 the passivant has left the vacancy's neighbours, and bonds only to N6. That charge's energies and levels are those of the open vacancy with the passivant beside it.", "In HSE06's charge 0 the passivant has left the vacancy's neighbours, and bonds only to N6. That charge's energies and levels are those of the open vacancy with the passivant beside it.", "In HSE06's charge −1 the passivant has left the defect's own atoms, and bonds to Si179.", "The lone interstitial: In HSE06's charge +1 it brings the new bond O158–H267. In HSE06's charge −1 it brings the new bonds N8–Al53 and Ga169–H267.", "Bare: The defect may have further levels in its own layer's wider gap, since a charge whose orbital lies in the bands of Al₀.₂₅Ga₀.₇₅N can't be kept on it here.", "With the passivant: The defect may have further levels in its own layer's wider gap, since a charge whose orbital lies in the bands of Al₀.₂₅Ga₀.₇₅N can't be kept on it here.", "With the passivant: At a level outside the gap of Al₀.₂₅Ga₀.₇₅N, one of the two charges would in time give its carrier to those bands. It stays at the defect here, since this thin cell's gap is wider or its own atoms hold it."], "conventions": "Edges, levels and orbitals count from each functional's own valence edge of Al₀.₂₅Ga₀.₇₅N, where that layer comes nearest to the bare defect, though a lone interstitial inside that layer counts from the edge at its own place. A built-in field makes that edge vary with depth, which moves any energy that changes the charge. A binding energy is what it takes to remove the passivant, and a reaction energy is negative where passivation gives energy off. An energy at an edge or at mid-gap has the Fermi level there in Al₀.₂₅Ga₀.₇₅N, and each defect in its lowest held charge. Atoms keep their numbers in the clean stack, added ones follow those, and z runs across the layers. Each near atom is at its periodic image nearest the defect, so a bond may cross the cell's edge. An IAO charge is an atom's charge in our DFT code's intrinsic atomic orbitals.", "band_edges_eV": {"HSE06": {"Al₀.₂₅Ga₀.₇₅N": {"valence": 0.0, "conduction": 3.72}, "amorphous SiO₂": {"valence": -0.86, "conduction": 6.61}}, "HISS": {"Al₀.₂₅Ga₀.₇₅N": {"valence": 0.0, "conduction": 4.6}, "amorphous SiO₂": {"valence": -1.07, "conduction": 7.47}}, "TASK": {"Al₀.₂₅Ga₀.₇₅N": {"valence": 0.0, "conduction": 3.68}, "amorphous SiO₂": {"valence": -0.69, "conduction": 7.81}}, "r²SCAN": {"Al₀.₂₅Ga₀.₇₅N": {"valence": 0.0, "conduction": 2.9}, "amorphous SiO₂": {"valence": -0.57, "conduction": 5.79}}, "G₀W₀ from HSE06, in the bulk crystal, on HSE06's scale, with no like correction to the defect's levels": {"known_error": "G₀W₀'s edges aren't shown to be better than the hybrids'. It has no vertex terms or vibrations, its gap of Si is 1.41 eV, or 26% over the 1.12 measured at room temperature, and a start from r²SCAN made seven crystals' gaps 6 to 15% narrower.", "Al₀.₂₅Ga₀.₇₅N": {"valence": -0.83, "conduction": 3.65}}}, "binding_energy_eV": {"against a free H atom": {"with both in charge +2": {"HSE06": 2.17, "HISS": 2.28, "r²SCAN": 2.24}, "with both in charge +1": {"HSE06": 3.81, "HISS": 3.92, "r²SCAN": 3.84}, "with both in charge 0": {"HSE06": 1.17, "HISS": 1.24, "r²SCAN": 1.26}, "at the valence edge": {"HSE06": 4.48, "HISS": 4.96, "r²SCAN": 3.93}, "at mid-gap": {"HSE06": 3.12, "HISS": 3.28, "r²SCAN": 3.25}, "at the conduction edge": {"HSE06": 2.34, "HISS": 2.96, "r²SCAN": 2.16}}, "against interstitial H, as found at one place 3.8 Å into the amorphous SiO₂": {"at the valence edge, where HSE06 gives that the charge +1": {"HSE06": -0.93, "r²SCAN": -0.9}, "at mid-gap, where HSE06 gives that the charge +1": {"r²SCAN": -0.12}, "at the conduction edge, where HSE06 gives that the charge −1": {"HSE06": 0.01, "r²SCAN": -0.04}}}, "reaction_energy_at_mid-gap_eV": {"exchanging atoms with H₂ molecules": {"r²SCAN": -0.92}}, "effect on the gap of Al₀.₂₅Ga₀.₇₅N": {"bare, it has a deep level in the gap; with the passivant, it has a deep level in the gap, but in charge +3 the passivant has left the vacancy": ["HSE06", "HISS", "TASK", "r²SCAN"]}, "lowest_held_charges_as_the_Fermi_level_rises_through_that_gap": {"bare": {"HSE06": ["+2", "0"], "HISS": ["+2", "0"], "TASK": ["+2", "0"], "r²SCAN": ["+2", "0"]}, "passivated": {"HSE06": ["+3", "+1", "−1"], "HISS": ["+3", "+1", "−1"], "TASK": ["+3", "+1", "−1"], "r²SCAN": ["+3", "+1", "−1"]}}, "charge_transition_levels_eV": {"bare": {"+2/+1, which are never the lowest together in HSE06": {"HSE06": 2.55, "HISS": 2.94, "TASK": 2.31, "r²SCAN": 1.94}, "+2/0": {"HSE06": 1.98, "HISS": 2.34, "TASK": 1.67, "r²SCAN": 1.4}, "+1/0, which are never the lowest together in HSE06": {"HSE06": 1.41, "HISS": 1.73, "r²SCAN": 0.86}}, "passivated": {"+3/+2, which are never the lowest together in HSE06": {"HSE06": 2.31, "HISS": 2.67, "TASK": 2.08, "r²SCAN": 1.69}, "+3/+1": {"HSE06": 1.61, "HISS": 1.99, "TASK": 1.26, "r²SCAN": 1.01}, "+2/+1, which are never the lowest together in HSE06": {"HSE06": 0.91, "HISS": 1.3, "TASK": 0.44, "r²SCAN": 0.33}, "+1/0, which are never the lowest together in HSE06": {"HSE06": 4.05, "HISS": 4.42, "TASK": 3.9, "r²SCAN": 3.44}, "+1/−1": {"HSE06": 3.3, "HISS": 3.65, "TASK": 2.94, "r²SCAN": 2.72}, "0/−1, which are never the lowest together in HSE06": {"HSE06": 2.54, "HISS": 2.88, "TASK": 1.98, "r²SCAN": 2.0}}}, "agreement_of_the_functionals": {"spread_of_the_binding_energy_at_mid-gap": "0.16 eV, or 5% of HSE06's binding energy", "all_give_the_reaction_with_the_elements_one_sign": true}, "bare_at_mid-gap_in_HSE06": [{"charge": "+2", "net_spin_moment_mu_B": 0, "atoms": [{"atom": "Si206", "bonds_angstrom": {"O160": 1.562, "O251": 1.644, "O255": 1.661, "N11": 1.767}, "bond_angles_degrees": [89.5, 106.5, 108.0, 108.6, 113.8, 129.5], "iao_charge": 1.7, "iao_charge_in_the_clean_stack": 1.72}, {"atom": "Si209", "bonds_angstrom": {"O162": 1.536, "O170": 1.541, "N5": 1.703}, "bond_angles_degrees": [118.8, 120.1, 121.1], "iao_charge": 1.68, "iao_charge_in_the_clean_stack": 1.7}, {"atom": "Si192", "bonds_angstrom": {"O253": 1.601, "O251": 1.658, "O172": 1.747, "N13": 1.8}, "bond_angles_degrees": [86.9, 103.6, 108.0, 111.9, 118.3, 121.5], "iao_charge": 1.7, "iao_charge_in_the_clean_stack": 1.72}, {"atom": "O255", "bonds_angstrom": {"Si208": 1.642, "Si206": 1.661}, "bond_angles_degrees": [126.5], "iao_charge": -0.88, "iao_charge_in_the_clean_stack": -0.91}], "distances_across_the_defect_angstrom": {"Si206–Si209": 3.79}, "new_bonds_angstrom": {"O172–Si192": 1.75, "Si206–O255": 1.66}, "broken_bonds_angstrom": {"Si192–O255": 2.31}, "largest_move_of_a_host_atom_angstrom": {"within 5 Å": 0.8, "beyond": 0.2}, "included_correction_for_periodic_images_eV": 0.61}], "passivated_in_HSE06": [{"charge": "+3", "net_spin_moment_mu_B": 0, "atoms": [{"atom": "H267", "bonds_angstrom": {"N6": 1.016}, "iao_charge": 0.3}, {"atom": "Si206", "bonds_angstrom": {"O160": 1.574, "O251": 1.652, "O255": 1.661, "N11": 1.766}, "bond_angles_degrees": [89.0, 106.2, 107.6, 110.4, 113.3, 129.2], "iao_charge": 1.7, "iao_charge_in_the_clean_stack": 1.72}, {"atom": "Si209", "bonds_angstrom": {"O162": 1.539, "O170": 1.541, "N5": 1.703}, "bond_angles_degrees": [118.3, 120.1, 121.6], "iao_charge": 1.68, "iao_charge_in_the_clean_stack": 1.7}, {"atom": "N6", "bonds_angstrom": {"H267": 1.016, "Al22": 1.912, "Ga21": 1.943, "Ga24": 1.957}, "bond_angles_degrees": [104.5, 108.5, 109.1, 109.9, 111.6, 113.1], "iao_charge": -0.87, "iao_charge_in_the_clean_stack": -0.93}, {"atom": "Si179", "bonds_angstrom": {"O164": 1.582, "O216": 1.603, "O249": 1.628, "O212": 1.758}, "bond_angles_degrees": [87.6, 105.1, 110.4, 113.0, 115.3, 122.6], "iao_charge": 1.8, "iao_charge_in_the_clean_stack": 1.71}, {"atom": "Si192", "bonds_angstrom": {"O253": 1.611, "O251": 1.666, "O172": 1.735, "N13": 1.803}, "bond_angles_degrees": [87.6, 102.2, 108.2, 111.7, 118.3, 122.1], "iao_charge": 1.7, "iao_charge_in_the_clean_stack": 1.72}, {"atom": "O255", "bonds_angstrom": {"Si208": 1.646, "Si206": 1.661}, "bond_angles_degrees": [127.2], "iao_charge": -0.88, "iao_charge_in_the_clean_stack": -0.91}], "distances_across_the_defect_angstrom": {"Si206–Si209": 3.68}, "new_bonds_angstrom": {"Ga169–O251": 2.28, "O172–Si192": 1.73, "Si179–O212": 1.76, "Si206–O255": 1.66}, "broken_bonds_angstrom": {"N6–Si179": 3.59, "Si192–O255": 2.32}, "largest_move_of_a_host_atom_angstrom": {"within 5 Å": 1.4, "beyond": 0.56}, "localised_orbitals": [{"eV": 4.24, "spin": "both", "filling": 0.0, "share_on_the_near_atoms": 0.68, "largest_shares": {"Si209": 0.29, "O170": 0.09, "N5": 0.07, "O162": 0.07}}], "included_correction_for_periodic_images_eV": 1.37}, {"charge": "+2", "net_spin_moment_mu_B": 1, "atoms": [{"atom": "H267", "bonds_angstrom": {"N6": 1.017}, "iao_charge": 0.31}, {"atom": "Si206", "bonds_angstrom": {"O160": 1.576, "O251": 1.652, "O255": 1.671, "N11": 1.77}, "bond_angles_degrees": [88.3, 106.7, 108.3, 108.4, 111.9, 131.3], "iao_charge": 1.71, "iao_charge_in_the_clean_stack": 1.72}, {"atom": "Si209", "bonds_angstrom": {"O162": 1.587, "O170": 1.592, "N5": 1.812}, "bond_angles_degrees": [108.8, 110.9, 112.3], "iao_charge": 1.31, "iao_charge_in_the_clean_stack": 1.7}, {"atom": "N6", "bonds_angstrom": {"H267": 1.017, "Al22": 1.901, "Ga24": 1.95, "Ga21": 1.95}, "bond_angles_degrees": [103.7, 105.8, 110.9, 110.9, 111.3, 113.7], "iao_charge": -0.87, "iao_charge_in_the_clean_stack": -0.93}, {"atom": "Si179", "bonds_angstrom": {"O164": 1.577, "O216": 1.601, "O249": 1.627, "O212": 1.787}, "bond_angles_degrees": [86.6, 104.5, 109.6, 113.6, 118.1, 121.0], "iao_charge": 1.79, "iao_charge_in_the_clean_stack": 1.71}, {"atom": "Si192", "bonds_angstrom": {"O253": 1.61, "O251": 1.654, "O172": 1.714, "N13": 1.804}, "bond_angles_degrees": [88.8, 102.7, 108.4, 111.7, 119.0, 120.2], "iao_charge": 1.7, "iao_charge_in_the_clean_stack": 1.72}, {"atom": "O255", "bonds_angstrom": {"Si208": 1.637, "Si206": 1.671}, "bond_angles_degrees": [128.8], "iao_charge": -0.89, "iao_charge_in_the_clean_stack": -0.91}], "distances_across_the_defect_angstrom": {"Si206–Si209": 3.99}, "new_bonds_angstrom": {"Ga169–O251": 2.27, "O172–Si192": 1.71, "Si179–O212": 1.79, "Si206–O255": 1.67}, "broken_bonds_angstrom": {"N6–Si179": 3.58, "Si192–O255": 2.37}, "largest_move_of_a_host_atom_angstrom": {"within 5 Å": 1.38, "beyond": 0.55}, "hirshfeld_spins": {"Si209": 0.51, "N5": 0.09, "O170": 0.08}, "hyperfine_couplings_MHz": [{"atom": "Si209", "isotope": "Si-29", "isotropic": -682.6, "principal_values": [-784.5, -631.9, -631.5]}, {"atom": "O162", "isotope": "O-17", "isotropic": -36.7, "principal_values": [-63.2, -24.2, -22.8]}, {"atom": "O170", "isotope": "O-17", "isotropic": -31.7, "principal_values": [-59.6, -18.4, -17.0]}, {"atom": "N5", "isotope": "N-14", "isotropic": 47.6, "principal_values": [43.4, 43.7, 55.6]}], "localised_orbitals": [{"eV": 1.31, "spin": "up", "filling": 1.0, "share_on_the_near_atoms": 0.77, "largest_shares": {"Si209": 0.44, "N5": 0.1, "O162": 0.1, "O170": 0.1}}], "included_correction_for_periodic_images_eV": 0.59}, {"charge": "+1", "net_spin_moment_mu_B": 0, "atoms": [{"atom": "H267", "bonds_angstrom": {"Si209": 1.482}, "iao_charge": -0.21}, {"atom": "Si206", "bonds_angstrom": {"O160": 1.562, "O251": 1.634, "O255": 1.662, "N11": 1.768}, "bond_angles_degrees": [90.4, 106.5, 107.2, 108.8, 113.1, 129.5], "iao_charge": 1.71, "iao_charge_in_the_clean_stack": 1.72}, {"atom": "Si209", "bonds_angstrom": {"H267": 1.482, "O170": 1.578, "O162": 1.587, "N5": 1.8}, "bond_angles_degrees": [103.0, 106.8, 107.3, 111.1, 113.1, 114.9], "iao_charge": 1.48, "iao_charge_in_the_clean_stack": 1.7}, {"atom": "Si192", "bonds_angstrom": {"O253": 1.599, "O251": 1.653, "O172": 1.738, "N13": 1.809}, "bond_angles_degrees": [88.4, 105.7, 108.3, 111.9, 117.5, 119.9], "iao_charge": 1.7, "iao_charge_in_the_clean_stack": 1.72}, {"atom": "O255", "bonds_angstrom": {"Si208": 1.633, "Si206": 1.662}, "bond_angles_degrees": [127.2], "iao_charge": -0.89, "iao_charge_in_the_clean_stack": -0.91}], "distances_across_the_defect_angstrom": {"Si206–Si209": 3.61}, "new_bonds_angstrom": {"O172–Si192": 1.74, "Si206–O255": 1.66, "Si209–H267": 1.48}, "broken_bonds_angstrom": {"Si192–O255": 2.36}, "largest_move_of_a_host_atom_angstrom": {"within 5 Å": 0.79, "beyond": 0.16}, "included_correction_for_periodic_images_eV": 0.16, "near_atoms_angstrom": {"H267": [0.17, -0.64, -0.64], "N6": [-0.8, 0.88, 1.16], "Si179": [-1.32, 1.03, -0.66], "Si209": [0.13, -2.1, -0.38], "O160": [1.81, 1.21, -0.97], "O249": [-0.44, 1.24, -2.02], "Ga21": [-1.18, -0.91, 2.02], "Ga24": [1.01, 1.32, 1.9], "N5": [0.21, -2.18, 1.42], "O164": [-2.5, -0.02, -0.91], "N11": [2.44, 0.01, 1.37], "Si206": [2.86, 0.26, -0.33], "O162": [-1.25, -2.73, -0.82], "O170": [1.4, -2.72, -1.08], "O216": [-1.96, 2.54, -0.54], "Al22": [-2.05, 2.1, 2.01], "N3": [-2.92, -1.53, 1.46], "O251": [3.46, -1.16, -0.87], "H174": [-3.89, 1.67, 0.55], "O255": [4.35, 0.97, -0.53], "Si192": [5.07, -1.28, -0.53], "Si208": [4.77, 2.5, -0.15], "N13": [5.42, -0.89, 1.2], "O253": [-5.33, -0.82, -1.63], "O172": [4.93, -3.0, -0.69]}}, {"charge": "0", "net_spin_moment_mu_B": 1, "atoms": [{"atom": "H267", "bonds_angstrom": {"N6": 1.055}, "iao_charge": 0.22}, {"atom": "Si206", "bonds_angstrom": {"O160": 1.578, "O251": 1.673, "N11": 1.805, "Si209": 2.357}, "bond_angles_degrees": [101.3, 102.8, 103.6, 109.1, 117.2, 120.7], "iao_charge": 1.25, "iao_charge_in_the_clean_stack": 1.72}, {"atom": "Si209", "bonds_angstrom": {"O162": 1.592, "O170": 1.593, "N5": 1.825, "Si206": 2.357}, "bond_angles_degrees": [95.9, 98.5, 106.8, 110.4, 112.5, 131.9], "iao_charge": 1.3, "iao_charge_in_the_clean_stack": 1.7}, {"atom": "Si179", "bonds_angstrom": {"O249": 1.606, "O164": 1.613, "O216": 1.639}, "bond_angles_degrees": [108.0, 110.5, 120.7], "iao_charge": 1.42, "iao_charge_in_the_clean_stack": 1.71}, {"atom": "N6", "bonds_angstrom": {"H267": 1.055, "Al22": 1.877, "Ga24": 1.935, "Ga21": 1.941}, "bond_angles_degrees": [100.2, 102.3, 109.5, 113.6, 114.4, 115.0], "iao_charge": -0.89, "iao_charge_in_the_clean_stack": -0.93}], "distances_across_the_defect_angstrom": {"Si206–Si209": 2.36}, "new_bonds_angstrom": {"N6–H267": 1.06, "Si206–Si209": 2.36}, "broken_bonds_angstrom": {"N6–Si179": 2.98}, "largest_move_of_a_host_atom_angstrom": {"within 5 Å": 0.69, "beyond": 0.46}, "hirshfeld_spins": {"Si179": 0.44, "N6": 0.11, "O164": 0.09, "H267": 0.09}, "hyperfine_couplings_MHz": [{"atom": "Si179", "isotope": "Si-29", "isotropic": -812.4, "principal_values": [-913.6, -762.5, -761.1]}, {"atom": "O249", "isotope": "O-17", "isotropic": -77.7, "principal_values": [-89.4, -72.2, -71.3]}, {"atom": "O216", "isotope": "O-17", "isotropic": -62.3, "principal_values": [-78.0, -54.8, -54.0]}, {"atom": "H267", "isotope": "H-1", "isotropic": -39.0, "principal_values": [-75.5, -74.3, 32.8]}], "localised_orbitals": [{"eV": 0.56, "spin": "up", "filling": 1.0, "share_on_the_near_atoms": 0.83, "largest_shares": {"Si206": 0.19, "O170": 0.18, "Si209": 0.16, "O160": 0.08}}, {"eV": 0.61, "spin": "down", "filling": 1.0, "share_on_the_near_atoms": 0.83, "largest_shares": {"Si206": 0.2, "O170": 0.19, "Si209": 0.17, "O160": 0.08}}, {"eV": 2.15, "spin": "up", "filling": 1.0, "share_on_the_near_atoms": 0.93, "largest_shares": {"Si179": 0.31, "H267": 0.21, "O164": 0.1, "N6": 0.09}}], "included_correction_for_periodic_images_eV": 0.0}, {"charge": "−1", "net_spin_moment_mu_B": 0, "atoms": [{"atom": "H267", "bonds_angstrom": {"Si179": 1.447}, "iao_charge": -0.2}, {"atom": "Si206", "bonds_angstrom": {"O160": 1.579, "O251": 1.678, "N11": 1.804, "Si209": 2.366}, "bond_angles_degrees": [101.5, 103.0, 103.5, 109.3, 114.8, 122.6], "iao_charge": 1.24, "iao_charge_in_the_clean_stack": 1.72}, {"atom": "Si209", "bonds_angstrom": {"O162": 1.597, "O170": 1.597, "N5": 1.823, "Si206": 2.366}, "bond_angles_degrees": [95.9, 98.3, 106.3, 109.1, 113.2, 133.6], "iao_charge": 1.31, "iao_charge_in_the_clean_stack": 1.7}, {"atom": "N6", "bonds_angstrom": {"Al22": 1.798, "Ga24": 1.86, "Ga21": 1.862, "Al51": 2.319}, "bond_angles_degrees": [87.5, 88.1, 88.5, 117.6, 120.9, 121.1], "iao_charge": -1.01, "iao_charge_in_the_clean_stack": -0.93}, {"atom": "Si179", "bonds_angstrom": {"H267": 1.447, "O164": 1.614, "O249": 1.615, "O216": 1.634}, "bond_angles_degrees": [104.6, 106.6, 107.2, 109.3, 110.3, 118.3], "iao_charge": 1.56, "iao_charge_in_the_clean_stack": 1.71}], "distances_across_the_defect_angstrom": {"Si206–Si209": 2.37}, "new_bonds_angstrom": {"N6–Al51": 2.32, "Si179–H267": 1.45, "Si206–Si209": 2.37}, "broken_bonds_angstrom": {"N6–Si179": 3.28}, "largest_move_of_a_host_atom_angstrom": {"within 5 Å": 0.91}, "localised_orbitals": [{"eV": 1.04, "spin": "both", "filling": 1.0, "share_on_the_near_atoms": 0.74, "largest_shares": {"N6": 0.2, "Si206": 0.12, "O170": 0.11, "Si209": 0.1}}, {"eV": 1.25, "spin": "both", "filling": 1.0, "share_on_the_near_atoms": 0.77, "largest_shares": {"N6": 0.3, "Si206": 0.09, "H267": 0.08, "O170": 0.08}}], "included_correction_for_periodic_images_eV": 0.07}], "hydrogen's_vibrations_in_r²SCAN": {"charge": "+1", "stretches_with_only_that_bond's_atoms_moving_per_cm": [{"bond": "Si209–H267", "length_angstrom": 1.48, "with_H": {"harmonic": 2236, "anharmonic_fundamental": 2177}, "with_D": {"harmonic": 1609, "anharmonic_fundamental": 1578}}], "harmonic_modes_of_its_H_with_all_other_atoms_held_per_cm": [844, 911, 2209], "their_zero_point_energy_eV": {"H": 0.246, "D": 0.174}}, "higher_forms_with_the_passivant": {"charge +3": {"r²SCAN": [{"eV_higher": 0.57, "net_spin_moment_mu_B": 0, "new_bonds_angstrom": {"O160–H267": 1.31, "O172–Si192": 1.73, "Si206–O255": 1.64, "O249–H267": 1.08}, "broken_bonds_angstrom": {"Si192–O255": 2.43}}, {"eV_higher": 0.84, "net_spin_moment_mu_B": 0, "new_bonds_angstrom": {"O164–H267": 0.98, "Ga169–O251": 2.26, "O172–Si192": 1.74, "Si206–O255": 1.66}, "broken_bonds_angstrom": {"Si192–O255": 2.31}}, {"eV_higher": 1.38, "net_spin_moment_mu_B": 0, "new_bonds_angstrom": {"O162–H267": 0.98, "Ga169–O251": 2.24, "O172–Si192": 1.77, "Si206–O255": 1.68}, "broken_bonds_angstrom": {"Si192–O255": 2.2}}, {"eV_higher": 1.55, "net_spin_moment_mu_B": 0, "new_bonds_angstrom": {"Ga169–O251": 2.21, "O170–H267": 0.98, "O172–Si192": 1.8, "Si206–O255": 1.68}}]}, "charge +2": {"HSE06": [{"eV_higher": 0.04, "net_spin_moment_mu_B": 1, "new_bonds_angstrom": {"O172–Si192": 1.73, "Si179–O212": 1.78, "Si206–O255": 1.7}, "broken_bonds_angstrom": {"N6–Si179": 3.58, "Si192–O255": 2.3}}], "r²SCAN": [{"eV_higher": 0.03, "net_spin_moment_mu_B": 1, "new_bonds_angstrom": {"O172–Si192": 1.73, "Si179–O212": 1.78, "Si206–O255": 1.7}, "broken_bonds_angstrom": {"N6–Si179": 3.57, "Si192–O255": 2.31}}, {"eV_higher": 0.08, "net_spin_moment_mu_B": 1, "new_bonds_angstrom": {"Si179–O212": 1.78}, "broken_bonds_angstrom": {"N6–Si179": 3.59}}, {"eV_higher": 0.25, "net_spin_moment_mu_B": 1, "new_bonds_angstrom": {"O160–H267": 1.3, "O172–Si192": 1.72, "Si206–O255": 1.64, "O249–H267": 1.09}, "broken_bonds_angstrom": {"Si192–O255": 2.46}}, {"eV_higher": 0.37, "net_spin_moment_mu_B": 1, "new_bonds_angstrom": {"O160–H267": 1.3, "O172–Si192": 1.71, "Si206–O255": 1.65, "O249–H267": 1.1}, "broken_bonds_angstrom": {"Si192–O255": 2.47}}]}, "charge +1": {"HSE06": [{"eV_higher": 0.1, "net_spin_moment_mu_B": 0, "new_bonds_angstrom": {"O170–Si206": 1.76, "Si209–H267": 1.47}}], "r²SCAN": [{"eV_higher": 0.12, "net_spin_moment_mu_B": 0, "new_bonds_angstrom": {"O170–Si206": 1.77, "Si209–H267": 1.47}}, {"eV_higher": 0.16, "net_spin_moment_mu_B": 0, "new_bonds_angstrom": {"Si179–O212": 1.79, "Si206–Si209": 2.35}, "broken_bonds_angstrom": {"N6–Si179": 3.57}}, {"eV_higher": 0.25, "net_spin_moment_mu_B": 0, "new_bonds_angstrom": {"O160–H267": 1.03, "Si206–Si209": 2.37}}, {"eV_higher": 0.35, "net_spin_moment_mu_B": 0, "new_bonds_angstrom": {"Si206–H267": 1.59, "Si209–H267": 1.65}}, {"eV_higher": 0.41, "net_spin_moment_mu_B": 0, "new_bonds_angstrom": {"O162–H267": 0.97, "Si206–Si209": 2.37}}, {"eV_higher": 0.57, "net_spin_moment_mu_B": 0, "new_bonds_angstrom": {"O164–H267": 0.97, "Si206–Si209": 2.35}}, {"eV_higher": 1.97, "net_spin_moment_mu_B": 0, "new_bonds_angstrom": {"O162–Si179": 1.83, "Ga169–O251": 2.02, "O170–Si206": 1.87, "O172–Si192": 1.68, "Si206–O255": 1.79, "O249–H267": 1.04}, "broken_bonds_angstrom": {"Ga169–O172": 2.6, "Si192–O255": 2.37}}, {"eV_higher": 2.38, "net_spin_moment_mu_B": 0, "new_bonds_angstrom": {"Ga169–O251": 2.26, "O172–Si192": 1.69, "Si179–O212": 1.83, "Si206–O255": 1.68}, "broken_bonds_angstrom": {"N6–Si179": 3.56, "Ga169–O172": 2.35, "Si192–O255": 2.43}}]}, "charge 0": {"HSE06": [{"eV_higher": 0.25, "net_spin_moment_mu_B": 1, "new_bonds_angstrom": {"Si209–H267": 1.5}}], "r²SCAN": [{"eV_higher": 0.18, "net_spin_moment_mu_B": 1, "new_bonds_angstrom": {"Si209–H267": 1.51}}, {"eV_higher": 0.24, "net_spin_moment_mu_B": 1, "new_bonds_angstrom": {"Si206–H267": 1.45}}, {"eV_higher": 1.08, "net_spin_moment_mu_B": 1, "new_bonds_angstrom": {"Ga27–Si206": 2.51, "Si209–H267": 1.48}}]}}, "run_times": ["r²SCAN relaxation in our DFT code, 19 runs (265 to 266 atoms): 43 to 650 s each on 16 vCPUs (AMD EPYC, AMD EPYC 9755, Intel Xeon).", "search of the defect's forms with the learned potential PET-MAD, 6 runs (265 to 267 atoms): 357 to 507 s each on 16 vCPUs (AMD EPYC).", "r²SCAN single point with a search for lower states in our DFT code, 4 runs (265 to 266 atoms): 134 to 805 s each on 16 vCPUs (AMD EPYC, Intel Xeon).", "r²SCAN rough single points on the proposed forms in our DFT code, 11 runs (265 to 267 atoms): 49 to 575 s each on 16 vCPUs (AMD EPYC, AMD EPYC 9755, Intel Xeon, Intel Xeon 6975P-C, Intel Xeon Platinum 8175M).", "relaxations with a learned potential, and not DFT, 23 runs (265 to 267 atoms): 5 to 21 s each on one shared H100.", "HSE06 relaxation in our DFT code, 12 runs (266 to 267 atoms): 19 to 37 s each on one H100.", "HSE06 single point with a search for lower states in our DFT code (266 atoms): 35 s on one H200.", "HSE06 relaxation in our DFT code, 2 runs (265 atoms): 425 to 539 s each on 16 vCPUs (AMD EPYC, Intel Xeon 6975P-C).", "HSE06 relaxation in our DFT code, 2 runs (265 atoms): 553 to 886 s each on 32 vCPUs (AMD EPYC, Intel Xeon).", "HSE06 single point with a search for lower states in our DFT code, 3 runs (265 atoms): 710 to 1,243 s each on 32 vCPUs (AMD EPYC, AMD EPYC 9755).", "HISS single point with a search for lower states in our DFT code, 3 runs (265 atoms): 958 to 1,455 s each on 32 vCPUs (AMD EPYC, Intel Xeon).", "HISS single point with a search for lower states in our DFT code, 6 runs (266 atoms): 58 to 120 s each on one H100.", "TASK single point with a search for lower states in our DFT code, 4 runs (265 to 266 atoms): 122 to 378 s each on 16 vCPUs (AMD EPYC, Intel Xeon).", "r²SCAN relaxation in our DFT code, 65 runs (266 to 267 atoms): 12 to 55 s each on one H100.", "r²SCAN single point with a search for lower states in our DFT code, 9 runs (266 to 267 atoms): 12 to 29 s each on one H100.", "HSE06 single point with a search for lower states in our DFT code, 8 runs (266 to 267 atoms): 38 to 75 s each on one H100.", "TASK single point with a search for lower states in our DFT code, 5 runs (266 atoms): 13 to 21 s each on one H100.", "r²SCAN displacements of hydrogen in our DFT code (266 atoms): 558 s on 16 vCPUs (Intel Xeon 6975P-C)."]}